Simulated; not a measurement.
{"material": "MoB", "structure_type": "space group I4_1/amd", "space_group": "I4_1/amd (141)", "method": "Plane-wave PAW DFT, on a perfect, fully ordered crystal. r²SCAN, PBEsol and RPBE each relaxed it at 0 K within its space group, and searched its primitive cell for a lower electronic or magnetic state. Each keeps its own lattice. The main method is r²SCAN, whose lattice and moments any further method takes, with no such search. Spin–orbit coupling is left out unless it's named. The linearised Boltzmann equation was solved with harmonic phonons and their couplings from density-functional perturbation theory. It leaves out thermal expansion, anharmonicity, defects, and scattering by other electrons or by spins. A mean resistivity is that of the mean conductivity. A mean free path is the Fermi surface's ρλ over the resistivity, unless it's weighted by the current.", "lab_check": "This method missed its lab check. At room temperature the main method differed from the measured phonon-limited resistivities of 10 compounds by a factor of 1.6 on average (7 too low). Studies of one compound can differ by 70%. It differed from 16 less certain values, most of which include defects' resistance, by a factor of 1.9 on average (15 too low).", "conventional_cell_by_method": {"r²SCAN": {"a_A": 3.1157, "c_A": 16.9592}, "PBEsol": {"a_A": 3.1027, "c_A": 16.8818}, "RPBE": {"a_A": 3.1386, "c_A": 17.0889}}, "primitive_cell_in_r²SCAN": {"vectors_A": [[-1.5578, 1.5578, 8.4796], [1.5578, -1.5578, 8.4796], [1.5578, 1.5578, -8.4796]], "fractional_sites": [["Mo", 0.1969, 0.1969, 0.0], ["Mo", 0.9469, 0.4469, 0.5], ["Mo", 0.5531, 0.0531, 0.5], ["Mo", 0.8031, 0.8031, 0.0], ["B", 0.3447, 0.3447, 0.0], ["B", 0.0947, 0.5947, 0.5], ["B", 0.4053, 0.9053, 0.5], ["B", 0.6553, 0.6553, 0.0]]}, "by_method": {"r²SCAN": {"resistivity_uohm_cm": {"295 K": {"along a": 12.0, "along c": 16.2, "mean": 13.1}, "373 K": {"along a": 16.2, "along c": 22.1, "mean": 17.8}, "673 K": {"along a": 32.1, "along c": 44.1, "mean": 35.3}}, "at_295_K": {"mean_free_path_nm": {"along a": 7.69, "along c": 8.57}, "current_weighted_mean_free_path_nm": {"along a": 8.35, "along c": 9.06}}, "on_the_0_K_Fermi_surface": {"electron_phonon_coupling": 0.403, "transport_coupling": {"along a": 0.434, "along c": 0.39}, "log_mean_phonon_meV": 32.0, "squared_plasma_energy_eV2": {"along a": 35.0, "along c": 23.1}}}, "PBEsol": {"resistivity_uohm_cm": {"295 K": {"along a": 11.8, "along c": 15.7, "mean": 12.9}, "373 K": {"along a": 16.0, "along c": 21.3, "mean": 17.5}, "673 K": {"along a": 31.8, "along c": 42.8, "mean": 34.8}}, "at_295_K": {"mean_free_path_nm": {"along a": 7.75, "along c": 8.66}, "current_weighted_mean_free_path_nm": {"along a": 8.38, "along c": 9.12}}, "on_the_0_K_Fermi_surface": {"electron_phonon_coupling": 0.383, "transport_coupling": {"along a": 0.414, "along c": 0.371}, "log_mean_phonon_meV": 31.9, "squared_plasma_energy_eV2": {"along a": 33.9, "along c": 22.9}}}, "RPBE": {"resistivity_uohm_cm": {"295 K": {"along a": 13.2, "along c": 17.8, "mean": 14.5}, "373 K": {"along a": 17.8, "along c": 24.0, "mean": 19.5}, "673 K": {"along a": 35.1, "along c": 47.9, "mean": 38.5}}, "at_295_K": {"mean_free_path_nm": {"along a": 7.07, "along c": 7.87}, "current_weighted_mean_free_path_nm": {"along a": 7.65, "along c": 8.28}}, "on_the_0_K_Fermi_surface": {"electron_phonon_coupling": 0.397, "transport_coupling": {"along a": 0.429, "along c": 0.385}, "log_mean_phonon_meV": 30.4, "squared_plasma_energy_eV2": {"along a": 31.9, "along c": 21.2}}}, "r²SCAN with spin–orbit coupling": {"resistivity_uohm_cm": {"295 K": {"along a": 12.4, "along c": 16.7, "mean": 13.6}, "373 K": {"along a": 16.7, "along c": 22.7, "mean": 18.3}, "673 K": {"along a": 32.9, "along c": 45.2, "mean": 36.2}}, "at_295_K": {"mean_free_path_nm": {"along a": 7.51, "along c": 8.4}, "current_weighted_mean_free_path_nm": {"along a": 8.2, "along c": 8.9}}, "on_the_0_K_Fermi_surface": {"electron_phonon_coupling": 0.408, "transport_coupling": {"along a": 0.441, "along c": 0.395}, "log_mean_phonon_meV": 32.0, "squared_plasma_energy_eV2": {"along a": 34.5, "along c": 22.8}}}}, "mean_resistivity_at_295_K": {"range_across_methods_as_percent_of_their_mean": 12.0, "over_copper's_in_the_same_functional": {"r²SCAN": 7.92, "PBEsol": 7.95, "RPBE": 7.75, "r²SCAN with spin–orbit coupling": 8.18}}, "convergence_in_r²SCAN_at_295_K": {"meshes": {"electrons": [25, 25, 25], "phonons": [5, 5, 5], "scattering": [20, 20, 20]}, "compared_with": "only a scattering mesh of half the divisions", "largest_change_of_the_resistivity_along_an_axis_percent": 0.3}, "run_times": ["r²SCAN relaxation of the crystal, with a search for lower electronic states, in the DFT code (8 atoms): 700 s on 32 vCPUs (AMD EPYC 9755).", "PBEsol relaxation of the crystal, with a search for lower electronic states, in the DFT code (8 atoms): 403 s on 32 vCPUs (Intel Xeon).", "RPBE relaxation of the crystal, with a search for lower electronic states, in the DFT code (8 atoms): 626 s on 32 vCPUs (Intel Xeon).", "r²SCAN phonons and phonon-limited resistivity, in the DFT code (8 atoms): 14,974 s on 32 vCPUs (AMD EPYC 9755).", "PBEsol phonons and phonon-limited resistivity, in the DFT code (8 atoms): 174 s on one H100.", "RPBE phonons and phonon-limited resistivity, in the DFT code (8 atoms): 8,069 s on 32 vCPUs (AMD EPYC 9755).", "phonons and phonon-limited resistivity in the DFT code, with no result as it passed its time limit, 2 runs: 43,204 s each on 32 vCPUs (Intel Xeon).", "r²SCAN with spin–orbit coupling phonons and phonon-limited resistivity, in the DFT code, 2 runs (8 atoms): 3,036 to 4,302 s each on one H100.", "r²SCAN phonons and phonon-limited resistivity, in the DFT code (8 atoms): 458 s on one H100.", "PBEsol phonons and phonon-limited resistivity, in the DFT code (8 atoms): 14,866 s on 32 vCPUs (Intel Xeon).", "RPBE phonons and phonon-limited resistivity, in the DFT code (8 atoms): 178 s on one H100."]}